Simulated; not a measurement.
{"formula": "Y2RhIr3Ga4", "space_group": "P-4m2", "property": "electric field gradients and quadrupole couplings", "method": {"name": "r²SCAN", "program": "dft", "known_error": "These runs use's own PAW data, which differ from the ground state's."}, "notes": ["The gradients are for atoms at rest. Vzz is the tensor's principal value of largest size. A coupling is the size of eQVzz/h, for the isotope's tabulated quadrupole moment Q (Stone, IAEA, INDC(NDS)-0833, 2021). A site's number counts its element's sites in the structure's order.", "Spin–orbit coupling is left out, which can move the gradients at and beside Ir. In our tests it moved some heavy elements' by next to nothing, and Bi's in Bi₂Se₃ by over half."], "caution": "Some of these results are doubtful; see the notes after them.", "structure": {"cell": {"a": 4.223, "c": 10.036}, "sites": [["Y", "2g", 0, 0.5, 0.2366], ["Rh", "1a", 0, 0, 0], ["Ir", "1b", 0.5, 0.5, 0], ["Ir", "2g", 0, 0.5, 0.6325], ["Ga", "1c", 0.5, 0.5, 0.5], ["Ga", "1d", 0, 0, 0.5], ["Ga", "2g", 0, 0.5, 0.8746]], "relaxed_in": "r²SCAN", "starting_structure": "a calculated one from the Alexandria database"}, "values": {"sites": {"Y": {"Vzz_1e21_V_per_m2": -1.28, "asymmetry": 0.98}, "Rh": {"Vzz_1e21_V_per_m2": 10.6, "asymmetry": 0.0}, "Ir1": {"Vzz_1e21_V_per_m2": 27.7, "asymmetry": 0.0, "Vzz_axis": "along c", "isotope": "191Ir", "quadrupole_coupling_size_MHz": 547, "highest_NQR_line_MHz": 273}, "Ir2": {"Vzz_1e21_V_per_m2": -7.5, "asymmetry": 0.01, "Vzz_axis": "along c (towards a neighbouring Ga)", "isotope": "191Ir", "quadrupole_coupling_size_MHz": 148, "highest_NQR_line_MHz": 74.0}, "Ga1": {"Vzz_1e21_V_per_m2": -1.05, "asymmetry": 0.0, "isotope": "69Ga", "quadrupole_coupling_size_MHz": 4.33, "highest_NQR_line_MHz": 2.17}, "Ga2": {"Vzz_1e21_V_per_m2": -0.94, "asymmetry": 0.0, "isotope": "69Ga", "quadrupole_coupling_size_MHz": 3.88, "highest_NQR_line_MHz": 1.94}, "Ga3": {"Vzz_1e21_V_per_m2": -3.56, "asymmetry": 0.88, "isotope": "69Ga", "quadrupole_coupling_size_MHz": 14.7, "highest_NQR_line_MHz": 8.24}}}, "ground_state": {"method": "r²SCAN", "program": "dft", "energy_above_hull_meV_per_atom": 9, "magnetic_order": "none"}, "notes_on_the_results": {"notes": ["By Löwdin's projections in the DFT code, Ir1's d orbitals hold 8.13 electrons, and dxy + dx²−y² − (dxz + dyz)/2 − dz² is −0.12, with z along the axis of Vzz; Ir2's d orbitals hold 8.22 electrons, and dxy + dx²−y² − (dxz + dyz)/2 − dz² is +0.03, with z along the axis of Vzz. These counts move charge from anions to cations, so they compare only between sites with like neighbours, and to about 0.03 electron. A positive imbalance makes Vzz more positive, but uneven p orbitals, which aren't counted, often outweigh it.", "The gradient at Ir1 and Ir2 is less sure than the known error says.", "At Y, Rh, Ga1, Ga2 and Ga3, a coarser mesh of k-points may change the gradient by up to a quarter, or by 0.04 × 10²¹ V/m² where it is small.", "Where the asymmetry is near 1, Vzz's sign and axis say little."]}, "run_times": {"this_property": ["r²SCAN single point with electric field gradients (10 atoms, 2,250 k-points): 74 s on 4 vCPUs (Intel Xeon).", "r²SCAN single point with electric field gradients on a coarser k-mesh as a check (10 atoms, 1,024 k-points): 1.8 min on 4 vCPUs (Intel Xeon).", "r²SCAN single point (10 atoms, 486 k-points): 45 s on 4 vCPUs (AMD EPYC).", "Together these used 15 vCPU-minutes."]}}